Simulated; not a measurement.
{"material": "amorphous SiO₂/largely crystalline HfO₂ with an oxide layer of 75% Sc and 25% Nb", "family": "dipole layers between amorphous silica and largely crystalline hafnia", "design": {"dopant": "Sc", "codopant": "Nb", "share": 25}, "added_cations_1e14_per_cm2": {"Nb": 1.81, "Sc": 5.44}, "method": "Learned potentials made this structure. NEP89 quenched the two films, and PET-MAD relaxed them, and then, with every mass set to 25 u, melted the middle of the stack at 5000 K, held it at 3200 K for 4.5 ps, cooled it to 1400 K in 9 ps and then to 100 K, and relaxed it. r²SCAN at 500 eV (PAW, Γ point, dipole correction) then relaxed it for up to 12 steps, towards 0.12 eV/Å. Atoms tagged 0 stayed where the potentials put them, and those tagged 2 moved as one body. The undoped stacks' and crystalline oxides' values were calculated beforehand in the DFT code, with the same PAW files. A threshold shift is the vacuum step of a blank, which is the same stack with a layer of HfO₂, less this stack's.", "check_against_measurements": "This method missed its check: for six elements, differences between mean shifts were 0.32 V off, where 0.25 was allowed and predicting no change gives 0.44. That supports a large change's direction, and not its size. The other quantities are unchecked. No measured shift was compared for Nb. Measured with Sc alone, in other stacks: −0.05 V for a whole film of its oxide, with fixed charge taken out (Adachi et al., ECS Transactions 11(4), 157, 2007).", "limits": "There is no silicon channel, gate metal or fixed charge, and the layer was put at the interface by hand. The potentials have no explicit long-range electrostatics. PET-MAD's energies favour large dipoles more than r²SCAN's do, so it probably exaggerates differences between layers. The slab's free faces can set its gap. The melt's height is fixed by an assumed volume for each oxide, which the added thickness mostly repeats.", "note": "This is one small glass. Its step scatters from glass to glass by 0.6 to 1.2 V, depending on the layer, so only the mean of many is a prediction. A state's shares are as the DFT code divides it among the atoms, and another division would give other shares.", "zero_of_the_shifts": "The blank only adds HfO₂ to HfO₂, which should shift nothing, yet its vacuum step lies 0.26 ± 0.05 V from that of the stack with no layer, for an unknown cause. So the zero of these shifts is unsure by about that much, and those from the blank were mostly more negative than the measured ones. This layer's mean shift is negative from the blank and positive from the stack with no layer, so the calculation doesn't show which way it moves a threshold.", "threshold_shift_of_all_cells_V": {"mean": -0.209, "standard_error": 0.058, "cells": 128, "mean_from_the_stack_with_no_layer": 0.055}, "r2SCAN": {"vacuum_step_hafnia_less_silica_eV": -1.162, "slab_gap_eV": 3.615, "highest_filled_state_shares": {"Si": 0.0, "O": 0.96, "Hf": 0.04, "Sc": 0.0, "Nb": 0.0}, "lowest_empty_state_shares": {"Si": 0.0, "O": 0.33, "Hf": 0.06, "Sc": 0.04, "Nb": 0.58}, "threshold_shift_V": -0.23, "largest_force_left_eV_per_angstrom": 0.095, "dopants": {"Nb": {"effective_coordination_number": 4.33, "oxygen_bond_angstrom": 1.916, "share_of_its_oxygens_on_Si": 0.0, "share_of_its_oxygens_on_Hf": 0.7}, "Sc": {"effective_coordination_number": 4.67, "oxygen_bond_angstrom": 2.043, "share_of_its_oxygens_on_Si": 0.23, "share_of_its_oxygens_on_Hf": 0.68}}, "Si_O_Si_bridges": 43, "oxygens_on_one_Si": 10, "O_O_bonds": 0}, "structure_from_the_learned_potentials": {"cell_angstrom": [10.5, 10.5, 29.0], "elements": "Si O O O O O O O O O Si Si O Si O O O O O Si O O Si Si Si O O Si O O O O O Si Si Si Si O O O Si O Si O O Si O Si O O O O O O O Si Si O O Si O Si Si O O Si O O O O O Si Hf Hf O Hf Hf O O O Hf O Hf O O O O O O O O O O O Hf Hf O O O O O O O O O O O Hf O O O Hf O Hf Hf O Hf O O Hf O Hf Hf O O Hf O O Hf O O Hf Hf O Hf O O O Hf O Hf O O Hf O Sc O Sc O O O O O Sc Sc O O Sc O O O Sc Nb O O Nb", "tags": "0100100000001111101000011001101000111101010101101010101100100110000111101112121222122222222111221122211212211212121112121222111221112121111212211111111111111111111111", "positions_angstrom": [[1.001, 0.464, 6.313], [0.825, 9.091, 9.827], [0.733, 9.462, 5.686], [10.414, 1.648, 5.972], [4.265, 0.799, 12.874], [9.079, 9.995, 8.65], [3.467, 5.588, 7.525], [7.79, 6.24, 5.325], [2.524, 7.428, 5.7], [0.857, 7.606, 7.638], [3.625, 1.691, 6.777], [9.263, 5.832, 5.908], [9.089, 1.915, 12.547], [3.802, 8.636, 11.157], [6.463, 1.77, 12.355], [7.496, 4.074, 12.156], [7.398, 6.621, 11.644], [1.061, 4.887, 7.875], [9.234, 9.722, 12.69], [0.24, 6.236, 8.268], [2.949, 3.075, 7.263], [9.174, 3.035, 8.005], [0.988, 7.881, 6.036], [8.209, 5.26, 11.303], [2.884, 4.15, 11.478], [4.939, 6.402, 5.377], [7.831, 2.153, 5.947], [9.991, 0.584, 12.167], [0.427, 6.465, 9.83], [4.55, 7.909, 7.457], [4.836, 1.644, 10.308], [6.599, 3.22, 8.005], [0.977, 0.293, 7.919], [2.572, 4.368, 8.138], [7.759, 2.528, 11.825], [0.062, 10.341, 9.211], [1.196, 7.713, 10.521], [7.366, 9.006, 10.5], [10.41, 6.859, 5.315], [3.071, 9.112, 12.526], [3.802, 6.824, 6.492], [7.894, 2.328, 10.214], [9.294, 2.764, 6.381], [8.041, 4.839, 9.716], [5.089, 1.95, 6.109], [6.484, 7.735, 11.002], [2.785, 4.189, 9.8], [7.906, 3.385, 8.982], [1.537, 3.548, 12.241], [3.947, 0.714, 8.01], [9.097, 9.716, 15.305], [9.305, 6.053, 7.532], [10.305, 0.726, 10.564], [6.349, 5.993, 7.487], [2.823, 7.604, 10.396], [4.902, 1.898, 11.915], [7.565, 9.588, 8.981], [6.233, 4.165, 5.55], [0.698, 7.667, 12.033], [6.339, 5.727, 5.88], [6.504, 0.295, 8.755], [4.936, 0.451, 9.25], [8.411, 9.059, 14.002], [2.498, 0.951, 5.865], [7.126, 8.416, 7.962], [6.422, 2.822, 6.418], [9.533, 4.225, 5.655], [9.674, 5.363, 11.838], [5.669, 7.105, 9.752], [0.816, 0.735, 13.074], [4.363, 9.653, 10.038], [5.906, 7.376, 8.192], [0.032, 5.597, 18.413], [8.778, 2.956, 19.55], [7.156, 9.341, 19.98], [8.828, 7.096, 23.256], [5.249, 8.601, 19.473], [1.824, 8.35, 21.672], [4.176, 0.063, 15.616], [1.827, 0.375, 21.866], [3.577, 9.762, 22.155], [5.326, 8.35, 21.674], [3.745, 5.69, 18.131], [0.08, 5.946, 23.68], [3.577, 3.139, 23.627], [8.827, 5.623, 21.87], [0.077, 8.386, 23.628], [5.325, 3.099, 21.67], [7.073, 3.138, 23.626], [7.076, 8.388, 23.631], [3.578, 0.699, 23.68], [1.554, 9.987, 17.843], [8.576, 6.607, 19.129], [0.461, 7.386, 19.22], [3.577, 4.511, 22.155], [0.077, 9.761, 22.158], [8.822, 9.538, 17.895], [5.447, 5.581, 13.894], [0.078, 3.138, 23.625], [7.076, 0.699, 23.685], [1.827, 3.101, 21.67], [5.543, 4.306, 17.782], [10.304, 4.234, 19.946], [3.578, 5.948, 23.683], [6.818, 9.392, 13.935], [8.826, 8.35, 21.674], [5.329, 0.374, 21.866], [10.376, 10.458, 16.584], [8.705, 4.127, 17.843], [5.326, 5.625, 21.867], [7.106, 4.214, 19.957], [7.076, 9.761, 22.16], [10.217, 1.738, 15.606], [1.828, 7.095, 23.254], [5.198, 3.056, 19.426], [4.197, 1.971, 18.191], [4.844, 9.688, 13.896], [8.826, 0.374, 21.871], [1.33, 9.592, 15.43], [5.328, 1.846, 23.254], [3.874, 4.519, 19.865], [8.827, 1.846, 23.255], [5.326, 7.096, 23.256], [7.075, 5.949, 23.68], [9.959, 6.26, 16.642], [8.956, 5.779, 15.109], [3.901, 8.173, 14.881], [0.078, 0.698, 23.681], [1.828, 1.848, 23.253], [6.939, 1.668, 19.39], [4.088, 5.556, 16.102], [1.817, 8.872, 19.462], [7.075, 4.512, 22.155], [0.065, 9.736, 20.097], [0.078, 4.511, 22.155], [3.621, 9.614, 20.069], [1.879, 5.209, 17.962], [5.572, 6.729, 18.938], [9.076, 8.447, 19.599], [1.83, 5.626, 21.864], [7.125, 5.578, 18.281], [3.573, 8.389, 23.625], [8.826, 3.1, 21.672], [0.878, 2.615, 14.036], [1.593, 6.867, 14.284], [0.816, 5.63, 12.814], [2.893, 5.59, 12.262], [8.602, 2.637, 16.345], [4.196, 3.347, 11.997], [7.149, 1.243, 16.542], [5.742, 9.714, 17.885], [8.748, 7.462, 14.068], [7.128, 6.102, 16.346], [1.375, 8.743, 13.6], [3.939, 1.97, 16.202], [3.296, 7.797, 18.224], [5.22, 8.188, 11.96], [3.013, 9.163, 16.463], [7.779, 4.038, 15.154], [5.258, 3.008, 15.208], [10.43, 4.464, 14.369], [3.528, 6.311, 14.239], [5.844, 4.722, 15.414], [9.254, 1.538, 18.136], [2.358, 2.597, 15.194], [7.285, 0.299, 18.083]]}, "structure_after_r2SCAN": {"cell_angstrom": [10.5, 10.5, 29.0], "elements": "Si O O O O O O O O O Si Si O Si O O O O O Si O O Si Si Si O O Si O O O O O Si Si Si Si O O O Si O Si O O Si O Si O O O O O O O Si Si O O Si O Si Si O O Si O O O O O Si Hf Hf O Hf Hf O O O Hf O Hf O O O O O O O O O O O Hf Hf O O O O O O O O O O O Hf O O O Hf O Hf Hf O Hf O O Hf O Hf Hf O O Hf O O Hf O O Hf Hf O Hf O O O Hf O Hf O O Hf O Sc O Sc O O O O O Sc Sc O O Sc O O O Sc Nb O O Nb", "tags": "0100100000001111101000011001101000111101010101101010101100100110000111101112121222122222222111221122211212211212121112121222111221112121111212211111111111111111111111", "positions_angstrom": [[1.001, 0.464, 6.313], [0.78, 9.12, 9.855], [0.733, 9.462, 5.686], [10.414, 1.648, 5.972], [4.258, 0.807, 12.777], [9.079, 9.995, 8.65], [3.467, 5.588, 7.525], [7.79, 6.24, 5.325], [2.524, 7.428, 5.7], [0.857, 7.606, 7.638], [3.625, 1.691, 6.777], [9.263, 5.832, 5.908], [9.136, 1.968, 12.506], [3.816, 8.64, 11.132], [6.497, 1.736, 12.347], [7.478, 4.068, 12.124], [7.437, 6.628, 11.628], [1.061, 4.887, 7.875], [9.327, 9.793, 12.504], [0.24, 6.236, 8.268], [2.949, 3.075, 7.263], [9.174, 3.035, 8.005], [0.988, 7.881, 6.036], [8.239, 5.254, 11.317], [2.997, 4.184, 11.418], [4.939, 6.402, 5.377], [7.831, 2.153, 5.947], [10.076, 0.685, 12.083], [0.423, 6.471, 9.829], [4.55, 7.909, 7.457], [4.867, 1.685, 10.266], [6.599, 3.22, 8.005], [0.977, 0.293, 7.919], [2.572, 4.368, 8.138], [7.775, 2.529, 11.806], [0.058, 10.373, 9.198], [1.204, 7.734, 10.484], [7.36, 9.008, 10.496], [10.41, 6.859, 5.315], [3.086, 9.113, 12.491], [3.802, 6.824, 6.492], [7.883, 2.313, 10.196], [9.294, 2.764, 6.381], [8.097, 4.83, 9.726], [5.089, 1.95, 6.109], [6.502, 7.722, 10.992], [2.853, 4.194, 9.763], [7.906, 3.385, 8.982], [1.64, 3.595, 12.151], [3.947, 0.714, 8.01], [9.329, 9.867, 15.097], [9.305, 6.053, 7.532], [10.376, 0.854, 10.482], [6.349, 5.993, 7.487], [2.829, 7.646, 10.325], [4.948, 1.914, 11.87], [7.565, 9.588, 8.981], [6.233, 4.165, 5.55], [0.742, 7.639, 11.999], [6.339, 5.727, 5.88], [6.504, 0.295, 8.755], [4.947, 0.464, 9.24], [8.571, 9.164, 13.859], [2.498, 0.951, 5.865], [7.126, 8.416, 7.962], [6.422, 2.822, 6.418], [9.533, 4.225, 5.655], [9.681, 5.364, 11.925], [5.678, 7.093, 9.75], [0.901, 0.808, 12.986], [4.4, 9.67, 10.044], [5.906, 7.376, 8.192], [0.319, 5.796, 18.239], [9.082, 3.159, 19.398], [7.474, 9.556, 19.819], [9.16, 7.299, 23.087], [5.567, 8.789, 19.316], [2.156, 8.554, 21.503], [4.38, 0.143, 15.511], [2.159, 0.579, 21.698], [3.908, 9.966, 21.987], [5.658, 8.554, 21.505], [4.043, 5.87, 17.986], [0.412, 6.15, 23.511], [3.908, 3.343, 23.458], [9.159, 5.827, 21.701], [0.409, 8.589, 23.46], [5.657, 3.303, 21.502], [7.404, 3.342, 23.457], [7.408, 8.592, 23.462], [3.91, 0.903, 23.511], [1.847, 10.168, 17.691], [8.866, 6.804, 18.945], [0.754, 7.588, 19.046], [3.909, 4.714, 21.987], [0.409, 9.964, 21.989], [9.095, 9.699, 17.729], [5.61, 5.617, 13.757], [0.409, 3.341, 23.456], [7.408, 0.902, 23.516], [2.159, 3.304, 21.502], [5.848, 4.47, 17.62], [10.61, 4.436, 19.768], [3.909, 6.152, 23.514], [6.972, 9.449, 13.819], [9.158, 8.554, 21.505], [5.66, 0.578, 21.697], [10.612, 10.535, 16.444], [8.995, 4.301, 17.675], [5.658, 5.828, 21.698], [7.42, 4.427, 19.795], [7.408, 9.965, 21.991], [10.489, 1.819, 15.532], [2.16, 7.299, 23.085], [5.501, 3.246, 19.274], [4.475, 2.151, 18.08], [4.995, 9.753, 13.796], [9.158, 0.578, 21.702], [1.528, 9.589, 15.34], [5.659, 2.05, 23.085], [4.193, 4.726, 19.718], [9.158, 2.05, 23.087], [5.658, 7.3, 23.087], [7.407, 6.153, 23.511], [10.202, 6.423, 16.467], [9.156, 5.898, 14.978], [4.131, 8.232, 14.788], [0.409, 0.902, 23.512], [2.16, 2.051, 23.085], [7.217, 1.876, 19.252], [4.32, 5.672, 15.973], [2.121, 9.074, 19.318], [7.407, 4.715, 21.986], [0.37, 9.932, 19.933], [0.41, 4.715, 21.986], [3.941, 9.806, 19.902], [2.171, 5.426, 17.825], [5.886, 6.931, 18.736], [9.388, 8.632, 19.44], [2.161, 5.829, 21.695], [7.426, 5.755, 18.105], [3.905, 8.593, 23.457], [9.158, 3.304, 21.503], [1.078, 2.666, 13.96], [1.762, 6.883, 14.195], [0.945, 5.643, 12.744], [3.013, 5.634, 12.166], [8.892, 2.789, 16.207], [4.294, 3.385, 11.969], [7.441, 1.407, 16.396], [6.04, 9.9, 17.735], [8.966, 7.583, 13.942], [7.378, 6.236, 16.156], [1.393, 8.745, 13.542], [4.147, 2.048, 16.109], [3.577, 7.96, 18.102], [5.233, 8.181, 11.946], [3.237, 9.226, 16.345], [7.982, 4.139, 15.027], [5.467, 3.081, 15.118], [10.632, 4.486, 14.338], [3.719, 6.398, 14.117], [6.066, 4.793, 15.282], [9.504, 1.701, 18.027], [2.605, 2.69, 15.051], [7.569, 0.495, 17.955]]}, "run_times": ["melt and quench of 2 cells with the learned potential PET-MAD, 64 runs (166 atoms): 2,977 to 4,756 s each on 4 vCPUs (AMD EPYC, Intel Xeon).", "r²SCAN relaxation, 128 runs (166 atoms): 106 to 1,069 s each on 16 vCPUs (AMD EPYC, Intel Xeon).", "HSE06 single point, 4 runs (166 atoms): 467 to 502 s each on 16 vCPUs (AMD EPYC)."]}